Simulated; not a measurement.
{"formula": "HgGeTe", "space_group": "P3m1", "property": "surface energy and work function", "of": {"face": "(1 0 -1 0)", "terminations": ["Hg, with Ge at 1.19 Å beneath it as cut", "Te, with Ge at 1.19 Å beneath it as cut"]}, "method": {"name": "r²SCAN+rVV10 on a slab", "program": "dft", "known_error": "In our r²SCAN tests, work functions were 0.2 eV too low on average and up to 0.7 (37 faces of 16 crystals), and five elements' mean surface energies within 21% of measurement; compounds' are untested."}, "notes": ["The surface stress is rough: in our test on one face of a metal, it went from 0.8 to 1.9 N/m with the mesh and the thickness.", "The cut breaks 8.8 Hg–Te (3.28 Å), 4.4 Ge–Te (2.82 Å) and 4.4 Hg–Ge (2.95 Å) bonds per nm², for the two new faces together.", "The slab's two sides differ, so its energy and stress are their means, and any pair of numbers is in the order of the terminations.", "The slab is bare and stoichiometric. A learned potential (PET-OMat) chose its cut and starting positions, from which r²SCAN+rVV10 relaxed it, with its middle held. A reconstruction may have been missed, and no other thickness was tried.", "The values leave out spin–orbit coupling."], "values": {"mean_surface_energy_J_per_m2": 0.46, "work_function_eV": [4.26, 5.04], "mean_tensile_surface_stress_averaged_over_directions_N_per_m": 0.5, "outer_atoms_move_out_from_slab_middle_A": [{"Hg": 0.5}, {"Te": -0.2}]}, "structure": {"cell": {"a": 4.114, "c": 5.531}, "sites": [["Hg", "1a", 0, 0, 0], ["Ge", "1b", "1/3", "2/3", 0.316], ["Te", "1c", "2/3", "1/3", 0.5908]], "relaxed_in": "r²SCAN+rVV10", "starting_structure": "a calculated one from the Alexandria database", "slab": {"atoms": 12, "thickness_A": 14.3, "surface_cell": {"a": 4.11, "b": 5.53, "gamma": 90.0}}}, "ground_state": {"method": "r²SCAN+rVV10", "program": "dft", "energy_above_hull_meV_per_atom": 131, "magnetic_order": "none"}, "notes_on_the_results": {"notes": ["Another cut of this face gives 0.44 J/m², as the mean of its two sides."]}, "run_times": {"this_property": ["The learned potential PET-OMat, first guess at the structure, which DFT may not use (3 atoms): 7 s on 4 vCPUs (Intel Xeon).", "The learned potential PET-OMat, screening and relaxations of candidate slabs, 3 runs (at most 112 atoms): from 31 s (1 face) to 2.2 min (13 faces) on 16 vCPUs, summing to 3.2 min.", "r²SCAN+rVV10 relaxation in a fixed cell (9 atoms, 81 k-points, cell with vacuum, 6 steps): 20 s on 4 vCPUs (AMD EPYC).", "r²SCAN+rVV10 relaxation in a fixed cell (18 atoms, 54 k-points, cell with vacuum, 7 steps): 57 s on 16 vCPUs (AMD EPYC).", "r²SCAN+rVV10 single point, 4 runs: from 18 s (3 atoms, 2,352 k-points) to 2.2 min (18 atoms, 112 k-points, cell with vacuum) on 4 vCPUs, summing to 4.3 min.", "r²SCAN+rVV10 single point (6 atoms, 1,344 k-points): 20 s on 16 vCPUs (AMD EPYC).", "r²SCAN+rVV10 relaxation in a fixed cell, 2 runs (cell with vacuum, 7 steps): 35 s (12 atoms, 63 k-points) and 2.1 min (24 atoms, 35 k-points) on 16 vCPUs (Intel Xeon).", "r²SCAN+rVV10 relaxation in a fixed cell (15 atoms, 81 k-points, cell with vacuum, 8 steps): 5 s on one H100 GPU.", "r²SCAN+rVV10 single point, 3 runs: from 18 s (6 atoms, 1,330 k-points) to 61 s (24 atoms, 70 k-points, cell with vacuum) on 16 vCPUs, summing to 1.7 min.", "r²SCAN+rVV10 single point, 2 runs: 2.8 min (3 atoms, 2,660 k-points) and 3.3 min (15 atoms, 112 k-points, cell with vacuum) on 4 vCPUs (Intel Xeon).", "Together these used 3.1 vCPU-hours and 5 s of an H100.", "These runs were for 5 cuts of its faces together."]}}